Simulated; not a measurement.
{"formula": "Ge2SbO6", "space_group": "C2/c", "property": "Mössbauer parameters", "of": {"nucleus": "121Sb"}, "method": {"name": "r²SCAN", "program": "dft", "known_error": "In our tests its isomer shifts missed 16 measured ones by 0.5 mm/s on average, and its quadrupole couplings missed 83 measured ones of various elements, three of them Sb's, by 10% in the median."}, "notes": ["The parameters are for atoms at rest. Velocities are for the γ ray of 37.13 keV. The coupling is eQVzz, for the ground level's tabulated quadrupole moment Q of −543 mb (Stone, IAEA, INDC(NDS)-0833, 2021).", "The isomer shift is against InSb, from the density at the nucleus by a straight line that is fitted to the measured shifts of 16 sites. In our tests that line put InSb itself at +0.47 mm/s, and not at zero. How well it ranks similar crystals hasn't been tested.", "Spin–orbit coupling is left out, which can move the gradients at and beside Sb. In our tests it moved some heavy elements' by next to nothing, and Bi's in Bi₂Se₃ by over half."], "caution": "The crystal's structure or ground state is in some doubt; see the notes after the results.", "values": {"sites": {"Sb": {"isomer_shift_mm_per_s": -2.31, "quadrupole_coupling_mm_per_s": -1.77, "Vzz_1e21_V_per_m2": 4.04, "asymmetry": 0.74, "Vzz_axis": "at 75° to its shortest bond (to O)"}}}, "structure": {"cell": {"a": 10.108, "b": 9.346, "c": 5.695, "beta": 110.37}, "sites": [["Ge", "8f", 0.1947, 0.082, 0.2391], ["Sb", "4e", 0, 0.3871, 0.25], ["O", "8f", 0.1163, 0.4355, 0.6342], ["O", "8f", 0.1296, 0.0203, 0.4677], ["O", "8f", 0.1444, 0.2602, 0.1864]], "relaxed_in": "r²SCAN", "starting_structure": "a calculated one from the Materials Project"}, "ground_state": {"method": "r²SCAN", "program": "dft", "energy_above_hull_meV_per_atom": 177, "magnetic_order": "none"}, "notes_on_the_results": {"notes": ["By Löwdin's projections, Sb's valence shell holds 1.45 s and 1.64 p electrons, of which the p orbital along the axis of Vzz holds 0.54 electrons, and the two across it 0.55 each on average. These counts move charge from anions to cations, so they compare only between sites with like neighbours, and to about 0.03 electron. In our tests an imbalance of under 0.2 electron followed the gradient poorly. In a few test crystals an s electron was worth about −19 mm/s of shift, and a p electron +1.", "The remaining notes are on the crystal's structure and ground state.", "By the formula's charges, its Sb has a partly filled s shell, so in the real crystal those ions may split into two valences and open a gap. In our tests BaBiO₃, SrBiO₃ and BiO₂ were metals with one Bi site, but had gaps in lower forms with two."]}, "run_times": {"this_property": ["r²SCAN single point with electric field gradients, 2 runs (18 atoms): 20 s (405 k-points) and 27 s (847 k-points) on 16 vCPUs (AMD EPYC).", "r²SCAN single point (18 atoms, 405 k-points): 23 s on 16 vCPUs (AMD EPYC).", "Together these used 19 vCPU-minutes."]}}